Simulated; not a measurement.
{"material": "AuSn with Sb on 1 of 10 Sn sites", "family": "alloyed compounds of solder joints and wire bonds", "design": {"compound": "AuSn", "pad_additive": "none", "pad_percent": 40, "solder_additive": "Sb", "solder_percent": 10}, "formula": "Au10Sn9Sb", "started_from": "a measured structure of the plain compound (Zeitschrift für Physikalische Chemie, Abteilung B: Chemie der Elementarprozesse, Aufbau der Materie 14, 91, 1931; Crystallography Open Database 1510301)", "space_group_of_that_start": "P6_3/mmc", "method": "r²SCAN, at 0 K, with the cell and atoms relaxed and without spin–orbit coupling", "check_against_measurements": {"summary": "For plain compounds the change of volume passed its check against diffraction, where differences between two missed by 1.6 percentage points (root mean square, 106 crystals), or 2.1 for those of Fe and Co (19). So did an additive's effect on it in alloys without Fe or Co, missing by 0.8 in 10 series. The heat was compared with calorimetry on 52 crystals, and on 11 additions, whose effects it missed by 3.7 kJ for each mole of atoms, against a bar of 2.5, and the energy above rivals is unchecked.", "properties": {"change of volume": {"bar": "missed, with an error in an additive's effect of 1.01 percentage points in alloys with Fe or Co, the only ones that missed, against a bar of 1 and 1.7 for predicting no change", "least_change_taken_as_resolved": "2.2 percentage points"}, "heat of reaction": {"bar": "missed, with an error in a change of 11 kJ for each mole of atoms, against a bar of 8 and 27 for predicting no change", "least_change_taken_as_resolved": "11.1 kJ/mol of atoms"}}}, "warnings": "The compound is in the lowest of the ordered structures that were tried, which isn't always the one that is known, and it may form only when hot or under pressure. Most measured compounds of Cu, Ni, Fe and Co give out more heat than is calculated, so a positive heat needn't mean that one doesn't form. The rivals are the elements and a list of binary compounds, calculated in the same way, with no solid solutions or ternary compounds. Phonons aren't tested.", "volume_change_on_forming_from_the_solid_elements_percent": 1.56, "heat_of_formation_kJ_per_mole_of_atoms": -16.75, "energy_above_its_rivals_kJ_per_mole_of_atoms": 0.42, "rivals_lowest_mixture_by_shares_of_the_atoms": {"Au": 0.025, "AuSb2": 0.075, "AuSn": 0.9}, "largest_move_of_an_atom_on_relaxing_angstrom": 0.03, "largest_strain_of_the_cells_shape_percent": 0.4, "passes_the_test_of_stability": true, "test_of_stability": "On relaxing, no atom moves by over 0.6 Å and the cell's shape strains by at most 12%. The crystal also lies at most 5 kJ for each mole of atoms above its rivals, or, if the compound without additives already lies above its own rivals, at most 5 kJ more than that.", "volume_cubic_angstrom_per_atom": 23.108, "density_g_per_cm3": 11.353, "structure_before_relaxing": {"cell_angstrom": [[8.6056, -3.7824, 0.0], [8.6056, 3.7824, 0.0], [-0.2931, 0.0, 7.08]], "symbols": ["Au", "Au", "Sb", "Sn", "Au", "Au", "Sn", "Sn", "Au", "Au", "Sn", "Sn", "Au", "Au", "Sn", "Sn", "Au", "Au", "Sn", "Sn"], "fractional_positions": [[0.7, 0.4, 0.35], [0.8, 0.5, 0.05], [0.48333, 0.51667, 0.0], [0.91667, 0.28333, 0.7], [0.1, 0.8, 0.15], [0.2, 0.9, 0.85], [0.88333, 0.91667, 0.8], [0.31667, 0.68333, 0.5], [0.3, 0.0, 0.55], [0.4, 0.1, 0.25], [0.08333, 0.11667, 0.2], [0.51667, 0.88333, 0.9], [0.5, 0.2, 0.95], [0.6, 0.3, 0.65], [0.28333, 0.31667, 0.6], [0.71667, 0.08333, 0.3], [0.9, 0.6, 0.75], [-0.0, 0.7, 0.45], [0.68333, 0.71667, 0.4], [0.11667, 0.48333, 0.1]]}, "structure_after_relaxing": {"cell_angstrom": [[8.6291, -3.7723, -0.0091], [8.6291, 3.7723, -0.0091], [-0.3004, -0.0, 7.0991]], "symbols": ["Au", "Au", "Sb", "Sn", "Au", "Au", "Sn", "Sn", "Au", "Au", "Sn", "Sn", "Au", "Au", "Sn", "Sn", "Au", "Au", "Sn", "Sn"], "fractional_positions": [[0.70205, 0.40044, 0.35347], [0.80053, 0.5001, 0.0511], [0.48279, 0.51721, -0.0], [0.91727, 0.28347, 0.69963], [0.09526, 0.80402, 0.14942], [0.19598, 0.90474, 0.85058], [0.88321, 0.91576, 0.79823], [0.31539, 0.68461, 0.5], [0.30322, -0.00386, 0.54947], [0.40026, 0.10046, 0.25029], [0.08424, 0.11679, 0.20177], [0.51607, 0.88547, 0.89992], [0.4999, 0.19947, 0.9489], [0.59956, 0.29795, 0.64653], [0.28357, 0.31375, 0.6005], [0.71653, 0.08273, 0.30037], [0.89954, 0.59974, 0.74971], [0.00386, 0.69678, 0.45053], [0.68625, 0.71643, 0.3995], [0.11453, 0.48393, 0.10008]]}, "additives_sites": "One ordered arrangement, the lowest that the learned potential PET-MAD found on relaxing candidates. It also gave the starting volume.", "unused_percentage": "Where the design's additive is \"none\", nothing is added, and the percentage beside it has no effect.", "run_times": ["search of arrangements with the learned potential PET-MAD (20 atoms): 15 s on 16 vCPUs (AMD EPYC).", "r²SCAN relaxation of the cell, 2 runs (20 atoms): 265 to 731 s each on 16 vCPUs (AMD EPYC, Intel Xeon).", "r²SCAN bands in the DFT code (20 atoms): 101 s on 16 vCPUs (Intel Xeon)."]}